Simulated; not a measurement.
{"series": "The ions of TaHₙF, in the gas", "what_changes": "the number of H ligands, n", "about": "These values are gathered from the members' own records, and the series may have further members that aren't given here. A pair of members is compared in the methods that have both. The methods disagree on it if two put it in opposite orders, each by more than any stated margin, and it's otherwise too close to tell if one is within that margin. Signs are counted likewise. A percentage is null where the mean size is within the margin. Agreement between methods doesn't show that they're right.", "quantities": [{"quantity": "the vertical ionisation energy, in eV", "methods_and_checks": ["Single points in PySCF, in a triple-zeta basis with diffuse functions (quadruple zeta for CCSD(T)), on ωB97X-D3(BJ) structures, with a shared spin–orbit shift and, unless the value is vertical, zero-point energy. A member may never have been made. The check that follows covers only the members that are marked as within it. On 24 measured vertical ionisation energies of transition metals' compounds (d⁰ and d¹⁰ halides and oxides, metallocenes and two carbonyls), ωB97M-V is off by a mean of 0.22 eV (2.3%), which passes the limit of 5% that was set beforehand, as do its trends."], "members": [{"member": "TaF", "note": "The spin–orbit shift, which is only rough for a transition metal's ions, is 0.18 eV for this value. In the reference determinant of CCSD(T), TaF is a mixture of spins (⟨S²⟩ is 2.16, against 2.00 for a pure triplet), which makes CCSD(T) and B2GP-PLYP-D3(BJ) less sure.", "ωB97M-V": 7.79, "PBE0-D3(BJ)": 7.51, "r²SCAN-D4": 7.38, "B2GP-PLYP-D3(BJ)": 7.62, "CCSD(T)": 7.75}, {"member": "TaHF", "note": "The doublet of TaHF lies too close to its quartet to be sure of its spin.", "ωB97M-V": 7.84, "PBE0-D3(BJ)": 7.95, "r²SCAN-D4": 7.91, "B2GP-PLYP-D3(BJ)": 7.8, "CCSD(T)": 7.85}, {"member": "TaH2F", "ωB97M-V": 8.2, "PBE0-D3(BJ)": 8.26, "r²SCAN-D4": 8.24, "B2GP-PLYP-D3(BJ)": 8.14, "CCSD(T)": 8.16}], "agreement": {"margin": 0.05, "all methods": {"on_each_member's_sign": {"agree": 3, "disagree": 0}, "on_each_pair's_order": {"agree": 2, "disagree": 0, "too_close_to_tell": 1}}, "PBE0-D3(BJ) against ωB97M-V": {"on_each_member's_sign": {"agree": 3, "disagree": 0}, "on_each_pair's_order": {"agree": 2, "disagree": 0, "too_close_to_tell": 1}, "mean_difference": -0.0367, "mean_absolute_difference_as_percent_of_the_mean_size": 1.9, "mean_absolute_difference_in_changes_between_members_as_percent_of_their_mean_size": 95.1}, "r²SCAN-D4 against ωB97M-V": {"on_each_member's_sign": {"agree": 3, "disagree": 0}, "on_each_pair's_order": {"agree": 2, "disagree": 0, "too_close_to_tell": 1}, "mean_difference": -0.1, "mean_absolute_difference_as_percent_of_the_mean_size": 2.2, "mean_absolute_difference_in_changes_between_members_as_percent_of_their_mean_size": 117.1}, "B2GP-PLYP-D3(BJ) against ωB97M-V": {"on_each_member's_sign": {"agree": 3, "disagree": 0}, "on_each_pair's_order": {"agree": 2, "disagree": 0, "too_close_to_tell": 1}, "mean_difference": -0.09, "mean_absolute_difference_as_percent_of_the_mean_size": 1.1, "mean_absolute_difference_in_changes_between_members_as_percent_of_their_mean_size": 31.7}, "CCSD(T) against ωB97M-V": {"on_each_member's_sign": {"agree": 3, "disagree": 0}, "on_each_pair's_order": {"agree": 2, "disagree": 0, "too_close_to_tell": 1}, "mean_difference": -0.0233, "mean_absolute_difference_as_percent_of_the_mean_size": 0.4, "mean_absolute_difference_in_changes_between_members_as_percent_of_their_mean_size": 12.2}}}, {"quantity": "the adiabatic ionisation energy, in eV", "methods_and_checks": ["Single points in PySCF, in a triple-zeta basis with diffuse functions (quadruple zeta for CCSD(T)), on ωB97X-D3(BJ) structures, with a shared spin–orbit shift and, unless the value is vertical, zero-point energy. A member may never have been made. Each ion has the lowest form that any start reached. Other isomers weren't searched for, and may lie lower. The check that follows covers only the members that are marked as within it. On 23 measured adiabatic ionisation energies of transition metals' compounds (small oxides, carbonyls, Cp compounds and three monofluorides), ωB97M-V is off by a mean of 0.22 eV (2.9%), which passes the limit of 5% that was set beforehand, as do its trends."], "members": [{"member": "TaF", "note": "The spin–orbit shift, which is only rough for a transition metal's ions, is 0.19 eV for this value. In the reference determinant of CCSD(T), TaF is a mixture of spins (⟨S²⟩ is 2.16, against 2.00 for a pure triplet), which makes CCSD(T) and B2GP-PLYP-D3(BJ) less sure.", "ωB97M-V": 7.74, "PBE0-D3(BJ)": 7.45, "r²SCAN-D4": 7.33, "B2GP-PLYP-D3(BJ)": 7.58, "CCSD(T)": 7.72}, {"member": "TaHF", "note": "The doublet of TaHF lies too close to its quartet to be sure of its spin.", "ωB97M-V": 7.51, "PBE0-D3(BJ)": 7.6, "r²SCAN-D4": 7.56, "B2GP-PLYP-D3(BJ)": 7.5, "CCSD(T)": 7.56}, {"member": "TaH2F", "ωB97M-V": 7.89, "PBE0-D3(BJ)": 7.94, "r²SCAN-D4": 7.9, "B2GP-PLYP-D3(BJ)": 7.87, "CCSD(T)": 7.91}], "agreement": {"margin": 0.05, "all methods": {"on_each_member's_sign": {"agree": 3, "disagree": 0}, "on_each_pair's_order": {"agree": 2, "disagree": 1}}, "PBE0-D3(BJ) against ωB97M-V": {"on_each_member's_sign": {"agree": 3, "disagree": 0}, "on_each_pair's_order": {"agree": 2, "disagree": 1}, "mean_difference": -0.05, "mean_absolute_difference_as_percent_of_the_mean_size": 1.9, "mean_absolute_difference_in_changes_between_members_as_percent_of_their_mean_size": 100.0}, "r²SCAN-D4 against ωB97M-V": {"on_each_member's_sign": {"agree": 3, "disagree": 0}, "on_each_pair's_order": {"agree": 2, "disagree": 1}, "mean_difference": -0.117, "mean_absolute_difference_as_percent_of_the_mean_size": 2.0, "mean_absolute_difference_in_changes_between_members_as_percent_of_their_mean_size": 121.1}, "B2GP-PLYP-D3(BJ) against ωB97M-V": {"on_each_member's_sign": {"agree": 3, "disagree": 0}, "on_each_pair's_order": {"agree": 3, "disagree": 0}, "mean_difference": -0.0633, "mean_absolute_difference_as_percent_of_the_mean_size": 0.8, "mean_absolute_difference_in_changes_between_members_as_percent_of_their_mean_size": 39.5}, "CCSD(T) against ωB97M-V": {"on_each_member's_sign": {"agree": 3, "disagree": 0}, "on_each_pair's_order": {"agree": 3, "disagree": 0}, "mean_difference": 0.0167, "mean_absolute_difference_as_percent_of_the_mean_size": 0.4, "mean_absolute_difference_in_changes_between_members_as_percent_of_their_mean_size": 18.4}}}, {"quantity": "the adiabatic electron affinity, in eV", "methods_and_checks": ["Single points in PySCF, in a triple-zeta basis with diffuse functions (quadruple zeta for CCSD(T)), on ωB97X-D3(BJ) structures, with a shared spin–orbit shift and, unless the value is vertical, zero-point energy. A member may never have been made. Each ion has the lowest form that any start reached. Other isomers weren't searched for, and may lie lower. The check that follows covers only the members that are marked as within it. On 36 measured adiabatic electron affinities of transition metals' compounds (mostly oxides and carbonyls, with only two halides), ωB97M-V is off by a mean of 0.20 eV (9.8%), which passes the limit of 12% that was set beforehand, as do its trends."], "members": [{"member": "TaF", "note": "The spin–orbit shift, which is only rough for a transition metal's ions, is 0.14 eV for this value. In the reference determinant of CCSD(T), TaF is a mixture of spins (⟨S²⟩ is 2.16, against 2.00 for a pure triplet), which makes CCSD(T) and B2GP-PLYP-D3(BJ) less sure.", "ωB97M-V": 0.55, "PBE0-D3(BJ)": 0.7, "r²SCAN-D4": 0.79, "B2GP-PLYP-D3(BJ)": 0.55, "CCSD(T)": 0.57}, {"member": "TaHF", "note": "The doublet of TaHF lies too close to its quartet to be sure of its spin. In the reference determinant of B2GP-PLYP-D3(BJ), TaHF⁻ is a mixture of spins (⟨S²⟩ is 2.18, against 2.00 for a pure triplet), which makes B2GP-PLYP-D3(BJ) less sure.", "ωB97M-V": 1.17, "PBE0-D3(BJ)": 0.95, "r²SCAN-D4": 0.87, "B2GP-PLYP-D3(BJ)": 1.07, "CCSD(T)": 1.21}, {"member": "TaH2F", "note": "The doublet of TaH2F⁻ lies too close to its quartet to be sure of its spin.", "ωB97M-V": 0.64, "PBE0-D3(BJ)": 0.71, "r²SCAN-D4": 0.73, "B2GP-PLYP-D3(BJ)": 0.56, "CCSD(T)": 0.68}], "agreement": {"margin": 0.05, "all methods": {"on_each_member's_sign": {"agree": 3, "disagree": 0}, "on_each_pair's_order": {"agree": 2, "disagree": 1}}, "PBE0-D3(BJ) against ωB97M-V": {"on_each_member's_sign": {"agree": 3, "disagree": 0}, "on_each_pair's_order": {"agree": 2, "disagree": 0, "too_close_to_tell": 1}, "mean_difference": 0.0, "mean_absolute_difference_as_percent_of_the_mean_size": 18.6, "mean_absolute_difference_in_changes_between_members_as_percent_of_their_mean_size": 59.7}, "r²SCAN-D4 against ωB97M-V": {"on_each_member's_sign": {"agree": 3, "disagree": 0}, "on_each_pair's_order": {"agree": 2, "disagree": 1}, "mean_difference": 0.01, "mean_absolute_difference_as_percent_of_the_mean_size": 26.7, "mean_absolute_difference_in_changes_between_members_as_percent_of_their_mean_size": 87.1}, "B2GP-PLYP-D3(BJ) against ωB97M-V": {"on_each_member's_sign": {"agree": 3, "disagree": 0}, "on_each_pair's_order": {"agree": 2, "disagree": 0, "too_close_to_tell": 1}, "mean_difference": -0.06, "mean_absolute_difference_as_percent_of_the_mean_size": 7.6, "mean_absolute_difference_in_changes_between_members_as_percent_of_their_mean_size": 16.1}, "CCSD(T) against ωB97M-V": {"on_each_member's_sign": {"agree": 3, "disagree": 0}, "on_each_pair's_order": {"agree": 3, "disagree": 0}, "mean_difference": 0.0333, "mean_absolute_difference_as_percent_of_the_mean_size": 4.2, "mean_absolute_difference_in_changes_between_members_as_percent_of_their_mean_size": 3.2}}}, {"quantity": "the peak of the total cross section for ionisation by electrons, in Å²", "methods_and_checks": ["The binary-encounter-Bethe (BEB) model, on PySCF's Hartree–Fock orbitals with its threshold moved to DFT's ionisation energy, or on G₀W₀'s levels from ωB97X-D3(BJ). Both have core potentials beyond Ne. On 1 measured peak cross section of a transition metal's compound, BEB on Hartree–Fock's levels is off by 0.30 Å² (2.0%), but that is too few to judge."], "members": [{"member": "TaF", "note": "In the reference determinant of CCSD(T), TaF is a mixture of spins (⟨S²⟩ is 2.16, against 2.00 for a pure triplet), which makes CCSD(T) and B2GP-PLYP-D3(BJ) less sure.", "BEB on Hartree–Fock's levels": 6.29, "BEB on G₀W₀'s levels": 7.67}, {"member": "TaHF", "note": "The doublet of TaHF lies too close to its quartet to be sure of its spin.", "BEB on Hartree–Fock's levels": 6.66, "BEB on G₀W₀'s levels": 7.63}, {"member": "TaH2F", "BEB on Hartree–Fock's levels": 6.72, "BEB on G₀W₀'s levels": 7.61}], "agreement": {"BEB on G₀W₀'s levels against BEB on Hartree–Fock's levels": {"on_each_member's_sign": {"agree": 3, "disagree": 0}, "on_each_pair's_order": {"agree": 0, "disagree": 3}, "mean_difference": 1.08, "mean_absolute_difference_as_percent_of_the_mean_size": 16.5, "mean_absolute_difference_in_changes_between_members_as_percent_of_their_mean_size": 114.0}}}, {"quantity": "the mean static electronic polarisability, in Å³", "methods_and_checks": ["ωB97M-V without its VV10 term, in PySCF, with all electrons in x2c-TZVPPall and diffuse functions. The polarisability is the electronic part alone, from the dipole in small static fields. The check that follows covers only the members that are marked as within it. On 16 measured polarisabilities (of hydrides, halides, three metallocenes and OsO4), ωB97M-V is off by a mean of 0.31 Å³ (3.6%), which passes the limit of 6% that was set beforehand, as do its trends."], "members": [{"member": "TaF", "note": "In the reference determinant of CCSD(T), TaF is a mixture of spins (⟨S²⟩ is 2.16, against 2.00 for a pure triplet), which makes CCSD(T) and B2GP-PLYP-D3(BJ) less sure.", "ωB97M-V": 10.8}, {"member": "TaHF", "note": "The doublet of TaHF lies too close to its quartet to be sure of its spin.", "ωB97M-V": 8.54}, {"member": "TaH2F", "ωB97M-V": 7.61}]}]}